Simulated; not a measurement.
{"formula": "AgB3O5", "space_group": "Pna2_1", "property": "surface energy and band edges", "of": {"face": "(1 1 1)", "terminations": ["O, with half a plane of B at 1.05 Å, O at 1.39 Å, B2O at 1.80 Å, 2 O at 2.00 Å, BO (out of B2O) at 2.11 Å, BO2 at 2.28 Å, half a plane of O at 2.45 Å and BO at 2.57 Å beneath it as cut", "half a plane of O, with B (out of B2O) at 0.27 Å, O at 0.92 Å, AgO2 at 1.12 Å, half a plane of B at 1.32 Å, Ag at 1.69 Å, BO at 1.92 Å, BO3 at 2.10 Å, AgO at 2.29 Å and O at 2.70 Å beneath it as cut"]}, "method": {"name": "r²SCAN on a slab", "program": "dft"}, "notes": ["The cut isn't flat, but goes round some atoms.", "The slab's two sides differ, so its energy and stress are their means, and any pair of numbers is in the order of the terminations.", "The slab is bare and stoichiometric. A learned potential (PET-OMat) chose its cut.", "The remaining notes are on the crystal's structure and ground state.", "r²SCAN puts Cu's and Ag's filled d levels too high, so such a compound's gap is typically 0.8 to 1.5 eV too narrow, and can close."], "caution": "Some of these results are doubtful; see the notes after them.", "structure": {"cell": {"a": 10.349, "b": 8.317, "c": 3.874}, "sites": [["Ag", "4a", 0.0776, 0.0877, 0], ["B", "4a", 0.028, 0.3981, 0.4226], ["B", "4a", 0.1636, 0.7447, 0.1554], ["B", "4a", 0.1861, 0.4584, 0.9647], ["O", "4a", 0.035, 0.7448, 0.0617], ["O", "4a", 0.0727, 0.5072, 0.7214], ["O", "4a", 0.1324, 0.3518, 0.2137], ["O", "4a", 0.2058, 0.8882, 0.2849], ["O", "4a", 0.2352, 0.6095, 0.1166]], "relaxed_in": "r²SCAN", "starting_structure": "a calculated one from the Materials Project", "slab": {"atoms": 216, "thickness_A": 20.0, "surface_cell": {"a": 9.17, "b": 11.05, "gamma": 81.5}}}, "values": {"mean_surface_energy_J_per_m2": null, "ionisation_energy_eV": null, "electron_affinity_eV": null}, "ground_state": {"method": "r²SCAN", "program": "dft", "energy_above_hull_meV_per_atom": 7, "magnetic_order": "none"}, "notes_on_the_results": {"notes": ["As cut, the slab has an electric field inside, from a polar cut or from charge that passes between its sides, and it wasn't relaxed. Another termination of this face needn't have one. Such a field tilts a slab's levels, and makes its energy depend on its thickness. So its figures are unreliable, and none is given as a value.", "The cut breaks 8.0 Ag–O (2.39 to 2.49 Å) and 6.0 B–O (1.42 to 1.54 Å) bonds per nm², besides 2.0 Ag–O (2.83 to 2.90 Å) contacts, for the two new faces together.", "The remaining notes are on the crystal's structure and ground state.", "The crystal lies 7 meV per atom above another structure of this formula, one built by analogy with a form of LiB₃O₅, in space group Pna2_1 too but 11% larger in volume."], "on_the_method": {"known_error": "None applies, since it gives no value."}}, "run_times": {"this_property": ["The learned potential PET-OMat, first guess at the structure, which DFT may not use (36 atoms): 16 s on 4 vCPUs (AMD EPYC).", "The learned potential PET-OMat, screening and relaxations of candidate slabs, 8 runs: from 10 s (at most 128 atoms) to 17 min (at most 200 atoms, 6 faces) on 16 vCPUs, summing to 43 min.", "r²SCAN single point, 14 runs: from 12 s (36 atoms, 18 k-points, cell with vacuum) to 12 min (216 atoms, 30 k-points, cell with vacuum) on 16 vCPUs (AMD EPYC), summing to 43 min.", "r²SCAN single point, 6 runs (36 atoms): from 21 s (8 k-points, cell with vacuum) to 40 s (54 k-points) on 4 vCPUs (AMD EPYC), summing to 2.9 min.", "r²SCAN relaxation in a fixed cell, 4 runs (10 k-points, cell with vacuum): from 26 s (36 atoms, 10 steps) to 81 s (108 atoms, 12 steps) on 16 vCPUs (AMD EPYC), summing to 3.0 min.", "r²SCAN single point with band energies, 2 runs (cell with vacuum): 69 s (72 atoms, 18 k-points, bands at 35 k-points) and 1.7 min (108 atoms, 12 k-points, bands at 26 k-points) on 16 vCPUs (AMD EPYC).", "r²SCAN single point with band energies, 2 runs (36 atoms, bands at 1 k-point): 19 s (30 k-points) and 20 s (32 k-points) on 4 vCPUs (AMD EPYC).", "HSE06 single point with band energies (36 atoms, 32 k-points, bands at 1 k-point): 70 s on 16 vCPUs (AMD EPYC).", "HSE06 single point, 2 runs (8 k-points, cell with vacuum): 44 s (36 atoms) and 2.3 min (72 atoms) on 16 vCPUs (AMD EPYC).", "Together these used 26 vCPU-hours.", "These runs were for 5 cuts of its faces together."]}}